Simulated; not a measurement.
{"formula": "Lu2CoAl3", "space_group": "P6_3/mmc", "property": "Bader charges", "method": {"name": "r²SCAN, with Bader's analysis of the density", "program": "our DFT code", "known_error": "In our tests on over 100 crystals, our DFT code's and VASP's mean charges of an element differed by 0.01 e in the median, and by about 0.3 e at most, in perchlorates, where our DFT code's match a calculation with all the electrons."}, "notes": ["A Bader charge is not an oxidation state: in a salt it's usually smaller, and in an alloy it also counts how the atoms share the space.", "Our own script averages the atoms' charges, and gives any maximum of the density on a bond between two like atoms of a non-metal or metalloid to those atoms.", "Electrons between the atoms, as in an electride, count as an atom's unless the density has a maximum there.", "The remaining notes are on the crystal's structure and ground state.", "r²SCAN can give a metal moments that are too large, or that the real one lacks, and can choose the wrong order."], "caution": "The crystal's structure or ground state is in some doubt; see the notes after the results.", "structure": {"cell": {"a": 5.376, "c": 8.494}, "sites": [["Lu", "4f", "1/3", "2/3", 0.0576], ["Co", "2a", 0, 0, 0], ["Al", "6h", 0.8361, 0.6722, 0.25]], "relaxed_in": "r²SCAN", "starting_structure": "a calculated one from the Materials Project"}, "values": {"mean_charges_e": {"Lu": 1.36, "Co": -1.9, "Al": -0.27}, "mean_basin_volumes_Å3": {"Lu": 15.8, "Co": 22.2, "Al": 17.5}}, "ground_state": {"method": "r²SCAN", "program": "our DFT code", "energy_above_hull_meV_per_atom": 0, "magnetic_order": "antiferromagnetic"}, "notes_on_the_results": {"notes": ["The remaining notes are on the crystal's structure and ground state.", "Learned potentials relaxed some other structures of this formula and put them higher, and DFT didn't calculate them, so one may still be lower.", "A non-collinear magnetic order, of which none was calculated, is likely to be lower.", "In its magnetic order, a distortion strains the crystal by up to 0.2%, which is averaged out in the structure that is given."]}, "run_times": {"this_property": ["Our DFT code, r²SCAN single point with Bader charges (24 atoms, 300 k-points, spin-polarised): 1.7 min on 16 vCPUs (AMD EPYC)."]}}